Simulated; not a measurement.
{"formula": "K2MnP2S6", "space_group": "P2_1/c", "property": "Bader charges", "method": {"name": "r²SCAN+rVV10, with Bader's analysis of the density", "program": "our DFT code", "known_error": "In our tests on over 100 crystals, our DFT code's and VASP's mean charges of an element differed by 0.01 e in the median, and by about 0.3 e at most, in perchlorates, where our DFT code's match a calculation with all the electrons."}, "notes": ["Sites are numbered by element in the order of the structure's list, and are given only where an element's atoms differ by 0.05 e or more.", "A Bader charge is not an oxidation state: in a salt it's usually smaller, and in an alloy it also counts how the atoms share the space.", "Our own script averages the atoms' charges, and gives any maximum of the density on a bond between two like atoms of a non-metal or metalloid to those atoms.", "The remaining notes are on the crystal's structure and ground state.", "Without a U, the gap in r²SCAN+rVV10 of a compound with moments on an open d shell can be several times too narrow.", "r²SCAN+rVV10 can choose the wrong magnetic order, or give one to a crystal that really has none."], "structure": {"cell": {"a": 6.158, "b": 12.076, "c": 8.488, "beta": 122.85}, "sites": [["K", "4e", 0.309, 0.1869, 0.5302], ["Mn", "2a", 0, 0, 0], ["P", "4e", 0.3476, 0.5364, 0.3634], ["S", "4e", 0.0645, 0.0791, 0.7427], ["S", "4e", 0.2145, 0.6701, 0.4305], ["S", "4e", 0.459, 0.0656, 0.263]], "relaxed_in": "r²SCAN+rVV10", "starting_structure": "a calculated one from the Materials Project"}, "values": {"mean_charges_e": {"K": 0.85, "Mn": 1.28, "P": 1.37, "S": -0.95}, "charges_of_unlike_sites_e": {"S1": -0.93, "S2": -0.95, "S3": -0.98}, "mean_basin_volumes_Å3": {"K": 21.9, "Mn": 12.1, "P": 10.7, "S": 31.3}}, "ground_state": {"method": "r²SCAN+rVV10", "program": "our DFT code", "energy_above_hull_meV_per_atom": 0, "magnetic_order": "antiferromagnetic"}, "run_times": {"this_property": ["Our DFT code, r²SCAN+rVV10 single point with Bader charges (44 atoms, 45 k-points, spin-polarised): 90 s on 16 vCPUs (AMD EPYC)."]}}